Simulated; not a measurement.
{"formula": "Na2TaNbTe4", "space_group": "P-6m2", "property": "refractive index and optical absorption", "method": {"name": "r²SCAN+rVV10 by independent particles, moved to HSE06's gap, without excitons, local fields, phonons or spin–orbit coupling", "program": "dft", "known_error": "In our tests on 54 crystals with direct gaps over 1.2 eV, it missed the refractive index measured below the gap by 3% on average, while Abbe numbers were about a quarter too high, and absorption near the edge was often only half the measured."}, "notes": ["If p, d or f levels of Te form a band edge, spin–orbit coupling mixes them, which can brighten a weak or forbidden transition, though not one that parity forbids, and can shrink the spread between polarisations.", "The remaining notes are on the crystal's structure and ground state.", "Without spin–orbit coupling, a narrow gap in r²SCAN+rVV10 of a compound of Sb, Te, Hg or Tl can be too wide as well as too narrow.", "With spin–orbit coupling a gap in r²SCAN+rVV10 is usually too narrow, so it needn't be nearer the real one than the gap without."], "caution": "Some of these results are doubtful; see the notes after them.", "values": {"refractive_index_at_long_wavelengths": 3.65, "electronic_permittivity": 13.3, "refractive_index_at_589_nm": 3.2, "refractive_index_at_589_nm_by_polarisation": {"across c": 3.32, "along c": 3.05}, "birefringence_at_long_wavelengths": 0.842, "birefringence_at_589_nm": 0.278, "abbe_number": null, "onset_of_direct_absorption_at_1_per_μm_eV": 1.09, "onset_above_band_gap_eV": 0.35, "onset_of_direct_absorption_at_10_per_μm_eV": 1.43, "direct_absorption_at_589_nm_per_μm": 29, "efficiency_of_an_ideal_solar_cell_0.5_μm_thick_by_direct_absorption_percent": 18.9}, "structure": {"cell": {"a": 3.789, "c": 16.037}, "sites": [["Na", "2g", 0, 0, 0.2497], ["Ta", "1a", 0, 0, 0], ["Nb", "1b", 0, 0, 0.5], ["Te", "2h", "1/3", "2/3", 0.1094], ["Te", "2i", "2/3", "1/3", 0.3899]], "relaxed_in": "r²SCAN+rVV10", "starting_structure": "a calculated one from the Open Quantum Materials Database"}, "ground_state": {"method": "r²SCAN+rVV10", "program": "dft", "energy_above_hull_meV_per_atom": 26, "magnetic_order": "none"}, "notes_on_the_results": {"notes": ["Every transition is moved up by 0.16 eV, which makes the least direct gap 1.00 eV, as in HSE06. The band gap in HSE06 is 0.75 eV, and without phonons nothing is absorbed between the two.", "The transition across r²SCAN+rVV10's least direct gap, at H, is forbidden or nearly so: its Kane energy 2|p|²/m is under 0.01 eV. The first transition at that point whose mean Kane energy is 1 eV or more lies 0.11 eV higher.", "Some polarisation reaches 1 per μm at 1.09 eV, and at 1.55 eV all of them do, a spread of 0.46 eV. By axis, it is first reached at 1.09 eV across c and 1.55 eV along c.", "Up to 8 eV, the mean ε₂, smoothed by 0.1 eV, has peaks of 13 at 1.8 eV, 12 at 2.5 eV and 14 at 4.1 eV.", "Light of 589 nm lies above the direct gap, so the index there is the real part of a complex one, which we haven't tested and which can change fast with the wavelength. The mean index doesn't rise from 656 nm to 486, where it is 3.75 and 3.38, so it has no Abbe number.", "Sunlight (AM1.5G) offers 57.8 mA/cm² above the band gap of 0.75 eV, of which a film 500 nm thick on a mirror, with no reflection at its front, absorbs 44.5 by direct transitions. With only the radiative loss of a perfect absorber with that gap, a film's efficiency would be 18.9%.", "Spin–orbit coupling, which is left out, narrows the least direct gap by 0.28 eV, and may move the onsets by as much. A solar cell's efficiency could be far from this one.", "The onsets share the error of HSE06's gap. In our tests on 27 semiconductors to which it gave under 1 eV, HSE06 missed the measured gap by 0.2 eV on average."]}, "run_times": {"this_property": ["HSE06 single point with band energies (8 atoms, 98 k-points, bands at 4 k-points): 87 s on 16 vCPUs (Intel Xeon).", "HSE06 single point (8 atoms, 98 k-points): 31 s on 16 vCPUs (Intel Xeon).", "r²SCAN+rVV10 single point with independent-particle optics (8 atoms, 243 k-points, 101 bands, k·p interpolation between the k-points): 81 s on 4 vCPUs (Intel Xeon).", "r²SCAN+rVV10 single point with independent-particle optics (8 atoms, 243 k-points, 1 k-point for the optics, 23 empty bands): 41 s on 4 vCPUs (Intel Xeon).", "Together these used 40 vCPU-minutes."]}}